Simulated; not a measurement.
{"formula": "C6H4Cl2N2Ni", "space_group": "Pnma", "property": "lattice thermal conductivity", "of": {"temperature_K": 600}, "method": {"name": "the phonons' Boltzmann equation by relaxation times, with three-phonon and isotope scattering but none by spins, and wave-like tunnelling between branches, on forces from r²SCAN+rVV10", "program": "The DFT code and phono3py 4.13, with our own scripts for the force constants", "known_error": "In our tests near 300 K, some in PBEsol, crystals that were too anharmonic for this method or had imaginary modes came out at 0.3 to 4 times the measured value."}, "notes": ["The forces are those of the antiferromagnetic state that was calculated, at 0 K. Heat that the spins carry is left out, and so is their scattering of phonons. That scattering would lower the lattice's part, above all where the spins are disordered. In our test at 300 K, MnF₂, MnO and MnTe, and NiO and Fe₂O₃ with a U, came out at 0.7 to 1.4 times their measured conductivities, but Cr₂O₃ at 3.4 times.", "Hydrogen's zero-point motion is large, and its effect on the force constants is left out. An element's sites are numbered in the order in which the structure lists them.", "Wavevectors q are in the reciprocal axes of the conventional cell.", "The remaining notes are on the crystal's structure and ground state.", "Another structure of this formula may hold other molecules, as an isomer does, and then isn't a form of the same compound.", "Without a U, the gap in r²SCAN+rVV10 of a compound with moments on an open d shell can be several times too narrow.", "r²SCAN+rVV10 can choose the wrong magnetic order, or give one to a crystal that really has none."], "caution": "Some of these results are doubtful; see the notes after them.", "values": {"conductivity_W_per_m_K": null}, "structure": {"cell": {"a": 15.461, "b": 3.511, "c": 14.072}, "sites": [["Ni", "4c", 0.0092, 0.25, 0.1108], ["C", "4c", 0.0753, 0.25, 0.3078], ["C", "4c", 0.1103, 0.25, 0.4772], ["C", "4c", 0.1371, 0.25, 0.3804], ["C", "4c", 0.183, 0.25, 0.1941], ["C", "4c", 0.225, 0.25, 0.3569], ["C", "4c", 0.2477, 0.25, 0.2618], ["N", "4c", 0.0899, 0.25, 0.5563], ["N", "4c", 0.0986, 0.25, 0.2165], ["H", "4c", 0.0067, 0.25, 0.3237], ["H", "4c", 0.1982, 0.25, 0.119], ["H", "4c", 0.2743, 0.25, 0.4117], ["H", "4c", 0.3147, 0.25, 0.24], ["Cl", "4c", 0.07, 0.25, 0.8188], ["Cl", "4c", 0.4127, 0.25, 0.5261]], "relaxed_in": "r²SCAN+rVV10", "starting_structure": "a measured one from the Crystallography Open Database"}, "ground_state": {"method": "r²SCAN+rVV10", "program": "dft", "energy_above_hull_meV_per_atom": 256, "magnetic_order": "antiferromagnetic", "kind_of_order_is_decided_in_this_method": false}, "notes_on_the_results": {"notes": ["The conductivity isn't settled, since the fitted force constants give imaginary phonons, among them one of 19i cm⁻¹ at Γ, moving the atoms mostly along b, with 45% of its kinetic energy on N (45% on N1) and 37% on C (19% on C2), so the crystal may be unstable at 0 K in this method, though the error from the fit or the k-points can be as large in a soft mode.", "With the imaginary modes simply left out, phono3py gives 29 W/(m K) at 600 K, as a mean over directions, with principal values from 0.26 to 46. That is by relaxation times and tunnelling, and without four-phonon scattering. It may be far off, and counts as no value. In our test in DFT, five real crystals with modes of up to 110i cm⁻¹ came out at 0.3 to 1.9 times their measured conductivities.", "Its harmonic spectrum, by frozen waves, leaves it unsettled whether any mode is imaginary. The lowest came out at 20i cm⁻¹ at q = (1/3, 0, 0).", "The remaining notes are on the crystal's structure and ground state.", "Another structure of this formula, in space group Amm2, lies 7 meV per atom below the crystal.", "The magnetic order is undecided, since the lowest states are too close to rank with confidence."]}, "run_times": {"this_property": ["Drawing of randomly displaced supercells: 5 s on 4 vCPUs (AMD EPYC).", "r²SCAN+rVV10 single point, 40 runs (spin-polarised): from 17 s (240 atoms, 1 k-point) to 99 s (180 atoms, 2×2×2 k-mesh) on 16 vCPUs, summing to 27 min.", "PBEsol+U single point (60 atoms, 20 k-points, spin-polarised): 23 s on 16 vCPUs (Intel Xeon).", "PBEsol+U relaxation, 2 runs (60 atoms, spin-polarised): 51 s (56 k-points, 2 steps) and 54 s (20 k-points, 12 steps) on 16 vCPUs.", "PBEsol+U single point with band energies, 4 runs (60 atoms, 56 k-points, spin-polarised): from 28 s (bands at 9 k-points) to 46 s (bands at 30 k-points) on 16 vCPUs (AMD EPYC), summing to 2.3 min.", "PBEsol+U DFPT permittivity and Born charges with their ground state (60 atoms, 24 k-points, further k-points of its own for the field's response, spin-polarised): 4.7 min on 16 vCPUs (Intel Xeon).", "phono3py, harmonic phonons, after a fit of force constants to given forces (60 atoms, 63 q-points): 4.9 min on 16 vCPUs (AMD EPYC).", "phono3py, phonon Boltzmann transport by relaxation times with three-phonon scattering, after a fit of force constants to given forces (60 atoms, 63 q-points): 8.3 min on 16 vCPUs (AMD EPYC).", "Together these used 13 vCPU-hours."]}}